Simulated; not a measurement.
{"formula": "La2AcO4Br", "space_group": "P4/mmm", "property": "orbital make-up of the electronic states", "method": {"name": "r²SCAN, with Löwdin's projections of the states", "program": "our DFT code", "known_error": "In our tests on 61 crystals, our DFT code and VASP agreed within 0.05 eV on a centre and 1 point on a share nine times in ten, but another choice of orbitals often changes a share by 10 to 60% of itself, and typically moves a centre by 0.1 eV, or by 0.3 for an early metal's d and 0.7 for a metal's p."}, "notes": ["Our DFT code projects the states on free atoms' orbitals, made orthogonal by Löwdin's method, and our own script averages over energy, so counts and shares are approximate.", "A shell's centre is the mean energy of the middle 80% of its filled states, over all its element's atoms, and its marks are the means around their 10% and 90% points. Its count includes its share of the bonds, so a formally empty shell has one too.", "What a shell has below the lowest energy that is counted, as in the 2s bands of N, O and F, is left out, so its count can be short.", "Energies are from the valence-band top, and states are counted down to −12 eV. A shell may have gaps between its marks, so its centre is a mean and needn't be a level. Weight in a distant band can pull a mark far out, and the centre too.", "The shares of the highest filled and the lowest empty state are means over any states that are degenerate with them. Those within 0.3 eV can differ, since a flatter band nearby can outweigh that state.", "The d shells of La and Ac are wide enough to take in part of the neighbours' states, so their weight in the filled states can be too high.", "The f shell of La is empty in the free atom, so its count is mixed in from other states, and its weight in the filled states depends much on the projection.", "The f shell of Ac is empty in the free atom, so its count is mixed in from other states, and its weight in the filled states depends much on the projection.", "These states are calculated without spin–orbit coupling, which would split Br 4p.", "The remaining notes are on the crystal's structure and ground state.", "The gap in r²SCAN is typically 20 to 30% too narrow, by our tests."], "caution": "Some of these results are doubtful; see the notes after them.", "structure": {"cell": {"a": 4.156, "c": 9.654}, "sites": [["La", "2g", 0, 0, 0.2669], ["Ac", "1c", 0.5, 0.5, 0], ["O", "4i", 0, 0.5, 0.1621], ["Br", "1d", 0.5, 0.5, 0.5]], "relaxed_in": "r²SCAN", "starting_structure": "a calculated one from the Alexandria database"}, "values": {"filled_shells": {"La 5d": {"electrons_per_atom": 1.3, "centre_eV": -1.85, "lower_mark_eV": -3.0, "upper_mark_eV": -0.8}, "La 4f": {"electrons_per_atom": 0.2, "centre_eV": -1.04, "lower_mark_eV": -2.2, "upper_mark_eV": -0.3}, "Ac 6d": {"electrons_per_atom": 1.0, "centre_eV": -1.75, "lower_mark_eV": -2.5, "upper_mark_eV": -0.9}, "Ac 5f": {"electrons_per_atom": 0.4, "centre_eV": -1.01, "lower_mark_eV": -3.1, "upper_mark_eV": -0.3}, "O 2p": {"electrons_per_atom": 4.7, "centre_eV": -1.23, "lower_mark_eV": -2.3, "upper_mark_eV": -0.3}, "Br 4p": {"electrons_per_atom": 5.5, "centre_eV": -2.56, "lower_mark_eV": -3.2, "upper_mark_eV": -1.7}}, "shares_within_0.3_eV_of_the_valence_band_top_percent": {"O 2p": 89, "La 4f": 3, "Ac 5f": 2, "La 5d": 1, "Ac 6d": 1, "the rest": 4}, "shares_within_0.3_eV_of_the_conduction_band_bottom_percent": {"La 5d": 45, "O 2p": 6, "Ac 6d": 3, "La 4f": 1, "Br 4p": 1, "the rest": 44}, "shares_of_the_highest_filled_state_percent": {"O 2p": 91, "La 4f": 3, "Ac 5f": 2, "the rest": 4}, "shares_of_the_lowest_empty_state_percent": {"La 5d": 31, "O 2p": 3, "the rest": 66}}, "ground_state": {"method": "r²SCAN", "program": "our DFT code", "energy_above_hull_meV_per_atom": 44, "magnetic_order": "none"}, "notes_on_the_results": {"notes": ["The rest of the states lies in shells that aren't named, such as most elements' outer s, or in no orbital, as between the atoms. At the conduction-band bottom it is so large that the named shells are a poor description. Most metals' empty p shells aren't projected on, so their neighbours' counts and shares take in part of that weight."]}, "run_times": {"this_property": ["Our DFT code, r²SCAN single point with density of states (8 atoms, 108 k-points, 1,014-point k-mesh for the density of states): 12 s on 16 vCPUs (Intel Xeon)."]}}